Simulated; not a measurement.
{"formula": "CsOs2O6", "space_group": "Fd-3m", "property": "sound speeds, the Debye temperature, and rough estimates of the thermal conductivity", "method": {"name": "Christoffel's equation for sound, starting from the crystal as relaxed in r²SCAN+D3", "program": "dft", "run_in": "r²SCAN+D3", "by_quantity": ["Debye temperature, longitudinal speed of sound, transverse speed of sound: r²SCAN+D3, from the elastic constants"], "in_general": "The elastic constants, from strained cells in the ground state's own method, give the speeds and the Debye temperature. Cahill's model gives the conductivity of a glass, and Slack's formula a rough one for the crystal, with no scattering calculated and the anharmonicity guessed from Poisson's ratio. In our test on 51 measured crystals, with r²SCAN's elastic constants, Slack's was typically off by a factor of 2.6, either way. The ground state's own program gives the stresses. Our own scripts fit the elastic constants to them, and apply the published formulas.", "caveats": ["The ground state's runs didn't search the filling of the open d or f shell, so a state of lower energy, perhaps with a gap, may have been missed."]}, "structure": {"origin_choice": 2, "cell": {"a": 10.134}, "sites": [["Cs", "8a", 0.125, 0.125, 0.125], ["Os", "16d", 0.5, 0.5, 0.5], ["O", "48f", 0.4351, 0.125, 0.125]], "relaxed_in": "r²SCAN+D3", "starting_structure": "a calculated one from the Materials Project"}, "values": {"longitudinal_sound_speed_of_a_polycrystal_in_km/s": 5.82, "shear_sound_speed_of_a_polycrystal_in_km/s": 3.38, "Debye_mean_of_the_sound_speeds_in_km/s": 3.75, "highest_sound_speed_in_any_direction_in_km/s": 5.93, "lowest_sound_speed_in_any_direction_in_km/s": 3.18, "acoustic_impedance_of_a_polycrystal_in_MRayl": 45.3, "Debye_temperature_from_the_elastic_constants_in_K": 458, "least_lattice_thermal_conductivity_at_300_K_by_Cahill's_model_in_W/(m_K)": 1.03, "lattice_thermal_conductivity_at_300_K_by_Slack's_formula_in_W/(m_K)": null}, "notes_on_the_results": {"notes": ["Sound, from the elastic constants by the DFT code's r²SCAN+D3: in a polycrystal 5.82 km/s lengthwise and 3.38 in shear, from a bulk modulus of 145 GPa, a shear modulus of 88.9 GPa and a density of 7.78 g/cm³. Its acoustic impedance is 45.3 MRayl.", "The three waves' speeds in km/s are 5.67, 3.52 and 3.52 along a. Over all directions they range from 3.18 to 5.93.", "Debye temperature: 458 K, from a mean speed of 3.75 km/s, which is over the single crystal's directions and weights the slowest waves most.", "Cahill's model gives 1.03 W/(m K) at 300 K for the conductivity that its lattice would have as a glass, which is roughly the least that it could have.", "In r²SCAN+D3 it is a metal, whose electrons carry and scatter heat, so Slack's estimate is left out."]}, "run_times": {"this_calculation": ["r²SCAN+D3 relaxation in a fixed cell for the elastic constants, 5 runs (36 atoms, 567 k-points, spin-polarised): from 5.5 min (3 steps) to 96 min (10 steps) on 16 vCPUs, summing to 3.8 h."]}}